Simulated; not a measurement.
{"formula": "BiScTeO6", "space_group": "P-31c", "property": "orbital make-up of the electronic states", "method": {"name": "r²SCAN, with Löwdin's projections of the states", "program": "our DFT code", "known_error": "In our tests on 61 crystals, our DFT code and VASP agreed within 0.05 eV on a centre and 1 point on a share nine times in ten, but another choice of orbitals often changes a share by 10 to 60% of itself, and typically moves a centre by 0.1 eV, or by 0.3 for an early metal's d and 0.7 for a metal's p."}, "notes": ["Our DFT code projects the states on free atoms' orbitals, made orthogonal by Löwdin's method, and our own script averages over energy, so counts and shares are approximate.", "A shell's centre is the mean energy of the middle 80% of its filled states, over all its element's atoms, and its marks are the means around their 10% and 90% points. Its count includes its share of the bonds, so a formally empty shell has one too.", "What a shell has below the lowest energy that is counted, as in the 2s bands of N, O and F, is left out, so its count can be short.", "Energies are from the valence-band top, and states are counted down to −12 eV, or −17 for Bi 6s and Te 5s. A shell may have gaps between its marks, so its centre is a mean and needn't be a level. Weight in a distant band can pull a mark far out, and the centre too.", "The shares of the highest filled and the lowest empty state are means over any states that are degenerate with them. Those within 0.3 eV can differ, since a flatter band nearby can outweigh that state.", "The rest of the states lies in shells that aren't named, such as most elements' outer s, or in no orbital, as between the atoms. Most metals' empty p shells aren't projected on, so their neighbours' counts and shares take in part of that weight.", "The d shell of Sc is wide enough to take in part of the neighbours' states, so its weight in the filled states can be too high.", "These states are calculated without spin–orbit coupling, which would split Bi 6p and Te 5p.", "The remaining notes are on the crystal's structure and ground state.", "With spin–orbit coupling a gap in r²SCAN is usually too narrow, so it needn't be nearer the real one than the gap without."], "structure": {"cell": {"a": 5.357, "c": 9.79}, "sites": [["Bi", "2b", 0, 0, 0], ["Sc", "2c", "1/3", "2/3", 0.25], ["Te", "2d", "2/3", "1/3", 0.25], ["O", "12i", 0.0244, 0.3778, 0.6401]], "relaxed_in": "r²SCAN", "starting_structure": "a calculated one from the Alexandria database"}, "values": {"filled_shells": {"Bi 6s": {"electrons_per_atom": 1.9, "centre_eV": -8.37, "lower_mark_eV": -10.7, "upper_mark_eV": -0.9}, "Bi 6p": {"electrons_per_atom": 1.2, "centre_eV": -4.33, "lower_mark_eV": -6.7, "upper_mark_eV": -2.6}, "Sc 3d": {"electrons_per_atom": 1.1, "centre_eV": -3.26, "lower_mark_eV": -6.0, "upper_mark_eV": -1.5}, "Te 5s": {"electrons_per_atom": 0.7, "centre_eV": -9.8, "lower_mark_eV": -10.9, "upper_mark_eV": -8.2}, "Te 5p": {"electrons_per_atom": 1.2, "centre_eV": -5.83, "lower_mark_eV": -6.4, "upper_mark_eV": -4.4}, "O 2p": {"electrons_per_atom": 5.0, "centre_eV": -2.95, "lower_mark_eV": -6.2, "upper_mark_eV": -1.2}}, "shares_within_0.3_eV_of_the_valence_band_top_percent": {"O 2p": 79, "Bi 6s": 15, "Te 5p": 1, "Bi 6p": 1, "Sc 3d": 1, "the rest": 3}, "shares_within_0.3_eV_of_the_conduction_band_bottom_percent": {"O 2p": 26, "Bi 6p": 22, "Te 5s": 21, "Sc 3d": 16, "the rest": 15}, "shares_of_the_highest_filled_state_percent": {"O 2p": 81, "Bi 6s": 16, "Te 5p": 1, "the rest": 3}, "shares_of_the_lowest_empty_state_percent": {"O 2p": 22, "Bi 6p": 22, "Te 5s": 21, "Sc 3d": 18, "the rest": 17}}, "ground_state": {"method": "r²SCAN", "program": "our DFT code", "energy_above_hull_meV_per_atom": 24, "magnetic_order": "none"}, "notes_on_the_results": {"notes": ["The remaining notes are on the crystal's structure and ground state.", "Without spin–orbit coupling, a wide gap in r²SCAN of an oxide of Bi is typically within about 10% of the measured edge of absorption."]}, "run_times": {"this_property": ["Our DFT code, r²SCAN single point with density of states (18 atoms, 108 k-points, 864-point k-mesh for the density of states): 16 s on 16 vCPUs (AMD EPYC)."]}}